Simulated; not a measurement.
{"formula": "NaF", "space_group": "Fm-3m", "property": "the thermal expansion, the Grüneisen parameter, and the volume and bulk modulus when warm", "method": {"name": "quasi-harmonic phonons, starting from the crystal as relaxed in r²SCAN", "program": "The DFT code; the learned potential PET-OMAD; the learned potential PET-MAD; the learned potential PET-OMat", "settings": {"functional": "r2SCAN", "axes": false}, "run_in": "r²SCAN", "by_quantity": ["bulk modulus: r²SCAN, Reuss's bound at 300 K", "Grüneisen parameter, linear thermal expansion: r²SCAN, quasi-harmonic to first order, at 300 K", "heat capacity: r²SCAN, quasi-harmonic to first order, at constant pressure, with the electrons' part, if any, at 300 K"], "in_general": "Phonons at a few wavevectors are calculated with the crystal pulled and pushed, after relaxing it in the chosen functional. Grüneisen's relation gives the expansion, at the volume of 0 K. Further anharmonicity and magnetic disorder are left out. For 50 simple crystals at 300 K, PBEsol and r²SCAN were typically 5–10% off measurement, and one time in ten a quarter off (Adachi, 2009; Corruccini and Gniewek, 1961; others). The DFT code gives the forces and stresses. Our own scripts take the compliance and the phonons by finite differences, and sum over the modes. Learned potentials, on structures that they relaxed, usually guide the choice of wavevectors and swelling.", "caveats": ["Learned potentials only chose its wavevectors and screened its stability.", "Here the full approximation takes each frequency as a straight line in the strain. In our test on seven cubic crystals, a fifth to a third of its rise over the first-order value came from that simplification.", "This first-order formula was chosen here over the full quasi-harmonic one because it matched measured expansions better, and this crystal may have been among those compared."]}, "caution": "Some of these results are doubtful; see the notes after them.", "values": {"mean_linear_thermal_expansion_at_300_K_by_r²SCAN_in_10⁻⁶/K": 30.5, "mean_linear_thermal_expansion_from_300_to_1000_K_by_r²SCAN_in_10⁻⁶/K": null, "mean_Grüneisen_parameter_at_300_K_by_r²SCAN": 1.54, "thermal_pressure_coefficient_at_300_K_by_r²SCAN_in_MPa/K": 4.66, "Reuss_bulk_modulus_at_300_K_by_r²SCAN_in_GPa": "47.5 (and 54.4 at 0 K without vibrations)", "heat_capacity_at_constant_pressure_at_300_K_by_r²SCAN_in_J/(K·mol_of_atoms)": 23.4, "volume_at_300_K_with_vibrations_by_r²SCAN_in_Å³_per_atom": "12.54 (and 12.12 without them)", "mean_linear_thermal_expansion_at_300_K_in_the_full_quasi-harmonic_approximation_by_r²SCAN_in_10⁻⁶/K": null, "share_of_the_positive_part_of_the_expansion_at_300_K_that_modes_with_a_negative_Grüneisen_parameter_cancel_by_r²SCAN_in_%": 0}, "structure": {"cell": {"a": 4.594}, "sites": [["Na", "4a", 0, 0, 0], ["F", "4b", 0.5, 0.5, 0.5]], "relaxed_in": "r²SCAN", "starting_structure": "a measured one from the Crystallography Open Database"}, "notes_on_the_results": {"notes": ["Thermal expansion, quasi-harmonic to first order, in the DFT code with r²SCAN. The phonons are frozen waves at 5 special wavevectors, in supercells of up to 8 atoms, with the crystal pulled and pushed by up to 0.8%. The wavevectors were chosen by the learned potentials PET-OMAD and PET-MAD, which give 36.7 and 32.2 × 10⁻⁶/K for the mean coefficient, on structures that the potentials relaxed and DFT didn't. In our tests such a set typically missed a denser one's mean coefficient by 1%, and one time in ten by 4%.", "At 300 K the mean linear coefficient is 30.5 × 10⁻⁶/K. The mean coefficient is 14.6 at 100 K, 26.8 at 200 K, 32.0 at 400 K and 32.7 at 500 K. By 700 K its mean length has changed by over 1.7%, beyond which this first-order theory isn't trusted. At face value, and if the crystal stays solid, it gives 33.3 at 700 K, 33.7 at 1000 K, 33.8 at 1300 K and an average of 32.9 from 300 to 1000 K, which isn't counted as a result. The modes and the stiffness are kept as at 0 K, so a real crystal's coefficient usually rises further when hot.", "At 300 K the coefficient is the mean Grüneisen parameter, 1.54, times the heat capacity, 3.03 J/(K cm³), over three times the bulk modulus, 50.9 GPa by Reuss's bound, all at the volume that zero-point motion gives at 0 K. The first two multiply to the thermal pressure coefficient, by which the pressure rises at fixed volume: 4.66 MPa/K. The full quasi-harmonic approximation, which lets the crystal soften as it swells, gives 36.2 × 10⁻⁶/K, which differs by over 15%, and so isn't counted as a result. In our test on alkali halides it was, in PBEsol, 30 to 60% above measurement, and in r²SCAN 10 to 25%, while the first-order value was within 10% in both. Here the full approximation takes each frequency as a straight line in the strain. In our test on seven cubic crystals, a fifth to a third of its rise over the first-order value came from that simplification.", "The lowest third of the modes, at 159 cm⁻¹ on average and with 67% of their kinetic energy on Na, have a Grüneisen parameter of 1.17, and add 8.1 × 10⁻⁶/K to the mean coefficient. For the middle third (230 cm⁻¹, 58% on F) those are 1.68 and 11.2, and for the highest (293 cm⁻¹, 59% on F) 1.80 and 11.2. In our test, a finer set of wavevectors typically moved such a parameter by under 0.1, but by up to 0.4, and a frequency by up to 6%. Modes with a negative Grüneisen parameter cancel under 1% of what the rest adds.", "Zero-point motion changes the static crystal's volume by +1.69%, and warming to 300 K by a further +1.68%, which makes 12.54 Å³ per atom. That takes the bulk modulus from the static crystal's 54.4 GPa to 47.5. The heat capacity at 300 K is 22.5 J/(K·mol of atoms) at constant volume, and 23.4 at constant pressure.", "The calculated modes' frequencies follow, in cm⁻¹ at the volume of 0 K, with each one's Grüneisen parameter under an even pressure in brackets. At q = (1/4, 1/4, 1/4), which stands for 12.5% of the zone: 2 × 110 (2.01), 170 (1.18), 2 × 240 (2.30), 388 (1.08). At q = (1/2, 0, 0), which stands for 12.5% of the zone: 2 × 103 (−0.08), 200 (2.47), 2 × 259 (2.41), 350 (0.81). At q = (3/4, 1/4, 1/4), which stands for 37.5% of the zone: 154 (0.91), 198 (1.11), 235 (1.25), 244 (2.43), 263 (2.22), 303 (1.21). At q = (1/2, 1/2, 0), which stands for 25.0% of the zone: 169 (0.18), 179 (2.41), 207 (1.95), 234 (1.77), 267 (2.42), 326 (0.95). At W, which stands for 12.5% of the zone: 212 (1.73), 2 × 214 (0.22), 235 (1.73), 2 × 276 (2.36). Here q is in the reciprocal axes of the conventional cell.", "In DFT the crystal is stable at the wavevectors that were calculated, near the volume that zero-point motion gives it, and hasn't been tested elsewhere. It is stable throughout the zone in the learned potentials PET-OMAD, PET-MAD and PET-OMat, on structures that the potentials relaxed and DFT didn't. Left out are defects, melting and other changes of phase, and any anharmonicity beyond the modes' shift with strain."], "on_the_method": {"caveats": ["The wavevectors were chosen by the learned potentials PET-OMAD and PET-MAD, which give 36.7 and 32.2 × 10⁻⁶/K for the mean coefficient, on structures that the potentials relaxed and DFT didn't. In our tests such a set typically missed a denser one's mean coefficient by 1%, and one time in ten by 4%.", "The full quasi-harmonic approximation, which lets the crystal soften as it swells and here, as a simplification, takes each frequency as a straight line in the strain, gives 36.2 × 10⁻⁶/K, which differs by over 15%, and so isn't counted as a result. In our test on alkali halides it was, in PBEsol, 30 to 60% above measurement, and in r²SCAN 10 to 25%, while the first-order value was within 10% in both.", "For the middle third (230 cm⁻¹, 58% on F) those are 1.68 and 11.2, and for the highest (293 cm⁻¹, 59% on F) 1.80 and 11.2. In our test, a finer set of wavevectors typically moved such a parameter by under 0.1, but by up to 0.4, and a frequency by up to 6%."]}}, "run_times": {"this_calculation": ["The learned potential PET-OMAD, relaxation, and quasi-harmonic phonons in supercells (2-atom unit cell): 43 s on 4 vCPUs (AMD EPYC).", "The learned potential PET-MAD, relaxation, and quasi-harmonic phonons in supercells (2-atom unit cell): 54 s on 4 vCPUs (AMD EPYC).", "The learned potential PET-OMat, relaxation, and quasi-harmonic phonons in supercells (2-atom unit cell): 43 s on 4 vCPUs (AMD EPYC).", "r²SCAN single point, 18 runs: from 1 s (2 atoms, 10×10×10 k-mesh) to 15 s (8 atoms, 100 k-points) on 4 vCPUs, summing to 2.2 min.", "Together these used 18 vCPU-minutes."]}}